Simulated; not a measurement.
{"formula": "BaSr2FeO5", "space_group": "Immm", "property": "magnetic ground state among collinear orders", "method": {"name": "r²SCAN", "program": "dft", "known_error": "On insulators without a U in our tests, it told rightly whether a magnet has a net moment or is an antiferromagnet in 124 of 135, missed measured ordered moments by 0.4 μB on average, and gave an order to 9 of 22 that really have none. Its competing phases and elements may have used any of our builds. Put on one zero, their energies agreed within 0.13 meV per atom in nine of ten, but about one magnetic run in fifty ended in another state."}, "notes": ["The moments are spins alone, and a site's is that within a sphere whose radius is about 0.4 of its atom's shortest bond.", "A label such as O1 counts that element's sites, in the structure's order."], "caution": "Some of these results are doubtful; see the notes after them.", "structure": {"cell": {"a": 3.824, "b": 5.958, "c": 11.704}, "sites": [["Ba", "2a", 0, 0, 0], ["Sr", "4j", 0.5, 0, 0.2887], ["Fe", "2c", 0.5, 0.5, 0], ["O", "2d", 0.5, 0, 0.5], ["O", "8l", 0, 0.2312, 0.3762]], "relaxed_in": "r²SCAN", "starting_structure": "a calculated one from the Alexandria database"}, "values": {"magnetic_order": "antiferromagnetic", "kind_of_order_is_decided_in_this_method": false, "net_moment_μB_per_formula_unit": 0.0, "site_moments_μB": {"Fe": [3.18, -3.18], "O1": [0.16, -0.16], "O2": [0.1, -0.1, 0.05, -0.05]}, "list_of_orders": [{"order": "parallel spins", "energy_meV_per_magnetic_atom": 0}, {"order": "spins opposed in none of the Fe–Fe pairs at 3.82 Å, none at 5.95 Å and all at 6.83 Å", "energy_meV_per_magnetic_atom": 8.6}, {"order": "the ground state's order (spins opposed in none of the Fe–Fe pairs at 3.82 Å, half at 5.95 Å and 3/4 at 6.83 Å)", "energy_meV_per_magnetic_atom": 11.5}, {"order": "spins opposed in none of the Fe–Fe pairs at 3.82 Å, all at 5.95 Å and half at 6.83 Å", "energy_meV_per_magnetic_atom": 12.8}, {"order": "spins opposed in all of the Fe–Fe pairs at 3.82 Å, none at 5.95 Å and half at 6.83 Å", "energy_meV_per_magnetic_atom": 111}]}, "ground_state": {"method": "r²SCAN", "program": "dft", "energy_above_hull_meV_per_atom": 45}, "notes_on_the_results": {"notes": ["By their coarse meshes of k-points, the list's energies can be several meV off.", "In r²SCAN+U the crystal comes out ferromagnetic instead.", "The magnetic order is undecided, since the lowest states are too close to rank with confidence. One of them has a net moment of 4.0 μB per formula unit, and the values are for another. Spins are parallel out to 3.82 Å, and opposed in half of the Fe–Fe pairs at 5.96 Å and in 3/4 at 6.84 Å. The pairs that O bridges at over 140° are Fe–O–Fe at 3.82 Å (180°), all parallel.", "This is the lowest state found from seven collinear starts. The list's distances and energies, per Fe, are from rougher runs with fewer k-points, on the structure to which parallel spins first relaxed. With the two compared states relaxed and with the full k-points, this state lies 3.8 meV per Fe below parallel spins. The list leaves out further states, from +112 up.", "Parallel spins gain 12.4 meV per Fe by a distortion that changes the crystal's symmetry, to which an opposed order led, and the comparison allows for that.", "In its magnetic order, a distortion strains the crystal by up to 2.6% and shifts atoms by up to 0.06 Å, which is averaged out in the structure that is given. Before that averaging, Fe has 6 O (2 at 1.89, 2 at 1.91 and 2 at 2.11 Å).", "Without a U, the gap in r²SCAN of a compound with moments on an open d shell can be several times too narrow."]}}